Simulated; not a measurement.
{"formula": "BaZn3V2O8(OH)2", "space_group": "R-3m", "property": "point defect", "of": {"defect": "F on O's site", "site": ["O", "18h", 0.1607, 0.8393, 0.562]}, "method": {"name": "HSE06 supercell at one k-point, with the atoms held where r²SCAN left them after a search in PBEsol, and corrected for its size", "program": "VASP 6.6.1, with our DFT code for the band gap and the permittivities, and pydefect 0.10.1 for the correction"}, "notes": ["Each charge's spin was chosen at a k-point that splits degenerate levels, and in PBEsol unless another came close there, so a higher one may be the true one. Only the nearest neighbours are listed, so longer bonds may be left out.", "In such a compound of V, HSE06's gap may be too wide as well as too narrow, and the levels' depths err with it.", "The remaining notes are on the crystal's structure and ground state.", "In our tests on thirteen oxides of pentavalent V, the gap in r²SCAN was from 13% narrower than the measured one to 30% wider, and more often wider."], "caution": "Some of these results are doubtful; see the notes after them.", "structure": {"cell": {"a": 5.941, "c": 20.941}, "sites": [["Ba", "3a", 0, 0, 0], ["Zn", "9d", 0.5, 0, 0.5], ["V", "6c", 0, 0, 0.4121], ["O", "6c", 0, 0, 0.2102], ["O", "6c", 0, 0, 0.3326], ["O", "18h", 0.1607, 0.8393, 0.562], ["H", "6c", 0, 0, 0.2577]], "relaxed_in": "r²SCAN", "starting_structure": "a measured one from the Crystallography Open Database"}, "values": {"host_band_gap_eV": 4.66, "stable_charges": null, "transition_levels": [{"charges": "+1/0", "above_valence_band_eV": 2.97, "below_conduction_band_eV": 1.69}, {"charges": "0/-1", "above_valence_band_eV": null, "below_conduction_band_eV": null}]}, "ground_state": {"method": "r²SCAN", "program": "our DFT code", "energy_above_hull_meV_per_atom": 0, "magnetic_order": "none"}, "notes_on_the_results": {"notes": ["By its imaginary polar vibration the perfect crystal would distort at 0 K, and these numbers are for the undistorted form.", "Charges from +1 to −1 were calculated, in a supercell of 72 atoms whose images lie 9.8 Å apart. There, at one mean-value k-point, away from Γ, VASP relaxed 14 defect structures with PBEsol, and then, with r²SCAN, the best at each charge that the defect held. A relaxation stops, often at its first step in the second functional, once it is predicted to gain under 4 meV more in the first or 8 meV in the second, and that gain is counted. One that runs out of steps may have up to 50 meV left. The size correction (after Kumagai and Oba) uses a static permittivity taken as 12 to 54 by axis. In our DFT code's perturbation theory with r²SCAN a polar vibration is imaginary, at 21i cm⁻¹, so the crystal has no static permittivity of its own, and that vibration is taken as real and very soft. Of three sites it is on the one that is lowest at a charge of +1, by 0.01 and 0.10 eV in PBEsol. Its other charges were started only there, and on another site its levels may differ.", "VASP then ran HSE06 on three of the defect's structures and on the perfect cell, with the atoms held. Those are the states that were stable in r²SCAN or might become so, and the hybrid hasn't tested any other charge. The valence-band top is the perfect cell's highest level, moved by r²SCAN's step from its k-point to the true top, and the gap of 4.7 eV is HSE06's by our DFT code.", "The study in r²SCAN has these doubts. At a charge of −1, but for the move of the conduction-band bottom to HSE06's, electrons are bound hardly more deeply than in the perfect crystal, if at all, and may lie on the host. So that charge isn't counted. Whether a charge more negative than 0 is stable isn't known, since that turns on an energy that this method can't give. The hybrid ran only on its structures, so a level beside a charge of −1 isn't settled here either.", "As the Fermi level rises through the gap, the defect's charge seems to go from +1 to 0, then −1. (+1/0) lies 2.97 eV above the valence-band top and 1.69 eV below the conduction-band bottom. (0/−1) isn't settled, and came out 4.10 eV above the valence-band top and 0.56 eV below the conduction-band bottom.", "Counting from the valence-band top, the study from r²SCAN's energies, in the same gap, has (+1/0) at 3.34 eV; (0/−1) at 4.07 eV. Not all of that study's levels are settled.", "At a charge of +1, it has 1 V at 1.83 Å, where O had 1 V at 1.74 Å, and lies 0.3 Å off the site. At a charge of 0, with one unpaired electron and 90% of the atoms' spin on one V, it has 1 V at 1.92 Å, 2 Zn at 2.39 to 2.52 Å and 1 Ba at 2.83 Å, where O had 1 V at 1.74 Å, 2 Zn at 2.18 Å and 1 Ba at 2.82 Å. At a charge of −1, with two unpaired electrons and 95% of the atoms' spin on one V, it has 1 V at 1.98 Å, 2 Zn at 2.37 to 2.41 Å and 1 Ba at 2.85 Å, where O had 1 V at 1.74 Å, 2 Zn at 2.18 Å and 1 Ba at 2.82 Å.", "At a charge of −1, HSE06 leaves a force of 2.0 eV/Å, net of any in the perfect cell, on an atom, so that state might gain up to some tenths of an eV by relaxing."], "on_the_method": {"known_error": "Twenty donors' levels were 0.13 eV from measured ones on average, but the eight deeper than 0.1 eV were 0.3 off and the worst 1.2."}}, "run_times": {"this_property": ["Our DFT code, r²SCAN single point (18 atoms, 50 k-points): 10 s on 4 vCPUs (AMD EPYC).", "Our DFT code, HSE06 single point with band energies (18 atoms, 25 k-points, bands at 3 k-points): 56 s on 16 vCPUs (AMD EPYC).", "Our DFT code, r²SCAN single point with band energies (18 atoms, 108 k-points, bands at 4 k-points): 11 s on 4 vCPUs (AMD EPYC).", "Our DFT code, r²SCAN DFPT Γ-point phonons, permittivity and Born charges with their ground state (18 atoms, 50 k-points, further k-points of its own for the field's response): 32 s on 16 vCPUs (AMD EPYC).", "pydefect, finite-size charge corrections, 15 runs: 2 to 3 s each on 4 vCPUs, summing to 37 s.", "Its runs, timed or not, include those on the perfect crystal, and the semilocal search for the defect's structures."]}}